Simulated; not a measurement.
{"step": "AlCpI2* → AlI2* + (Cp)*", "abbreviations": {"Cp": "cyclopentadienyl, C5H5"}, "face": "Al₃Ti(110)", "about": "Part of a network of reactions for the thermal atomic layer deposition of Al3Ti on itself. The slab was cut from the crystal at rev-vdW-DF2's lattice (a = 3.833, c = 8.610 Å), and is 8.1 Å thick, with its lowest 57% of atoms held and Al outermost. In rev-vdW-DF2 it had the lowest surface energy of 23 endings of 9 low-index faces that aren't polar, each in its smallest cell, at chemical potentials midway between those of the film's equilibria with its two neighbouring solids. In rev-vdW-DF2's tests of this slab with Cl, CO and an adatom, a finer k-mesh than the energies' moved an energy of adsorption by up to 0.03 eV (1.9%), a wider cell (where the site was the same) by 0.007 eV (0.5%), and more held layers by 0.07 eV (4.5%), where the percentages are of those energies' mean size.", "method": "Plane-wave PAW DFT in our DFT code. rev-vdW-DF2 made the structures and vibrations, from starts that learned potentials proposed, and r²SCAN+rVV10, optB88-vdW and RPBE are single points on those structures. optB88-vdW is close kin to rev-vdW-DF2, so their agreement shows little, and RPBE has no dispersion, so it binds large fragments too weakly. A star marks what is adsorbed. Each fragment is alone in its cell on a clean face, where a film that grows is crowded and rough. Energies are electronic, with no zero-point energy unless they say so. The slab is Al66Ti18, with its lowest 48 atoms held, in a cell of 1.40 nm² by 25 Å, with a dipole correction. Its k-mesh is 2×2 shifted for structures and 3×3 shifted for energies, which are extrapolated from a Gaussian smearing of 0.2 eV. Each energy had a search for lower electronic states. rev-vdW-DF2's also tested for a magnet, and the other methods have spin only where it found one. Wavenumbers are with the slab held still, so by the reduced mass the stretch of a bond to one of its atoms is too low, by up to about half where that atom is much the lighter. Reactants and products are each at their lowest found, and apart, from runs that aren't among those timed here. Free molecules and solids were relaxed in rev-vdW-DF2 too, in cells and meshes of their own, and each method has one cutoff for them and the slab. Atoms count as bonded within 1.22 times the sum of their covalent radii plus 0.1 Å, and hollows of different stacking aren't told apart.", "search": "The learned potential PET-MAD began 32 scans, and refined the lowest, which it also tried at 24 other places. Another learned potential climbed from 32 copies of the lowest tops. DFT tried 3 of the lowest paths, and a lower one may exist. Moves between sites and conformers are taken to be faster than the step. One calculator jumped between all these structures, which is the likely cause of any warning on its trajectory's energy.", "known_errors": ["Against 15 barriers of small molecules on Ru, Rh, Ir and NiAl, derived from measurements (three are those of functionals that match molecular beams, one of them RPBE), the mean absolute error was 0.41 eV (46% of the mean size) in rev-vdW-DF2, 0.50 (55%) in r²SCAN+rVV10, 0.35 (39%) in optB88-vdW and 0.16 (18%) in RPBE. On average rev-vdW-DF2 put the 7 from the gas 0.56 eV (77%) too low, the 5 splittings on the surface 0.29 eV (31%) too low and the 3 recombinations 0.28 eV (22%) too high. In rev-vdW-DF2, 29 differences between them of over 0.2 eV (0.87 on average) were 58% off, and 86% had the right sign. So rev-vdW-DF2 missed our pass mark (0.2 eV and 25%, with differences under 50% off and 85% right in sign). RPBE met it. Trends between faces are barely tested. No measured case had a halogen, a precursor or a large ligand, or was on Mo or a silicide.", "In all 26 whole reactions that were checked against tabulated enthalpies (of metal halides, carbonyls and RuO₄), all four methods put the way from the gaseous precursor to the film too far uphill, by a mean 1.6 to 1.9 eV a molecule (47% to 57% of the mean size). Their spread doesn't show this error, and how it's shared among the steps is unknown.", "A random 162 steps were searched again on PET-MAD alone, about three times as hard and from another seed. In rev-vdW-DF2 its top was over 0.1 eV lower (about 14% of a typical barrier) in 24, and that much higher in 11. Only 10 of the lower ones were converged saddles that lead to the products, and those were at most 0.5 eV lower.", "As a test of the program alone, VASP made r²SCAN+rVV10 single points on the same structures for 1099 steps of smaller fragments without spin. Its barriers differed from our DFT code's by a mean 0.004 eV (0.6% of their mean size), and by at most 0.03."], "outcome": "The top is a saddle that was converged on DFT's forces, with a negative curvature along its mode. DFT relaxations from its two sides gave the structures before and after it. Those could stop at 0.05 eV/Å, so either may be a shelf and no true minimum.", "top_above_the_reactants_eV": {"rev-vdW-DF2": 0.45, "r²SCAN+rVV10": 0.5, "optB88-vdW": 0.44, "RPBE": 0.45, "range": "0.06 eV, 13% of their mean size (0.06 eV without RPBE)"}, "top_above_the_free_molecule_eV": {"rev-vdW-DF2": -1.97, "r²SCAN+rVV10": -1.86, "optB88-vdW": -1.97, "RPBE": -0.55, "range": "1.42 eV, 89% of their mean size (0.11 eV without RPBE)", "signs": "agree"}, "reaction_energy_eV": {"rev-vdW-DF2": 0.13, "r²SCAN+rVV10": 0.13, "optB88-vdW": 0.11, "RPBE": -0.09, "range": "0.22 eV, 191% of their mean size (0.02 eV without RPBE)", "signs": "differ, but only by RPBE's"}, "rates": {"about": "By transition-state theory, at kT/h over the highest in free energy of the top and the two sides, with no tunnelling, diffusion or count of equivalent paths. Where two fragments meet, a constant is per site, and is to be multiplied by both coverages. The adsorbate's atoms vibrate harmonically on a rigid slab, with imaginary modes and those under 50 cm⁻¹ raised to that, which understates the entropy of what is loosely bound.", "°C": [200, 300, 400], "forward": {"rev-vdW-DF2_zero_point_change_to_the_top_eV": -0.03, "rev-vdW-DF2_prefactor_over_the_top_at_300_°C_per_s": "4.6e+12", "log10_rate_constant_per_s": {"rev-vdW-DF2": [8.2, 9.0, 9.6], "r²SCAN+rVV10": [7.7, 8.6, 9.2], "optB88-vdW": [8.3, 9.1, 9.7], "RPBE": [8.2, 9.0, 9.6], "range": [0.6, 0.5, 0.5], "range_without_RPBE": [0.6, 0.5, 0.5]}}, "backward": {"rev-vdW-DF2_zero_point_change_to_the_top_eV": -0.02, "rev-vdW-DF2_prefactor_over_the_top_at_300_°C_per_s": "1.5e+12", "log10_rate_constant_per_s": {"rev-vdW-DF2": [8.9, 9.5, 9.9], "r²SCAN+rVV10": [8.5, 9.2, 9.6], "optB88-vdW": [8.9, 9.5, 9.9], "RPBE": [6.6, 7.6, 8.3], "range": [2.3, 1.9, 1.6], "range_without_RPBE": [0.4, 0.3, 0.3]}}, "from_the_gas": {"about": "Of an ideal gas that is trapped at every collision, and then either leaves or takes this step, on 15 sites a nm².", "collisions_per_site_and_s_at_10_Pa": [4300.0, 3900.0, 3600.0], "log10_chance_per_collision": {"rev-vdW-DF2": [0.0, 0.0, 0.0], "r²SCAN+rVV10": [0.0, 0.0, 0.0], "optB88-vdW": [0.0, 0.0, 0.0], "RPBE": [-0.1, -0.6, -1.1], "range": [0.1, 0.6, 1.1], "range_without_RPBE": [0.0, 0.0, 0.0]}}}, "in_rev-vdW-DF2": {"apart": {"AlCpI2*": "Al to 4 Al and 1 Ti; I to 1 Al (×2)", "AlI2*": "Al to 4 Al and 1 Ti; I to 1 Al (×2)", "(Cp)*": "C to 1 Al (×2)"}, "along_the_path": {"before": {"eV_against_the_top_on_the_structures_mesh": -0.01, "parting_Al1–C2_Å": 2.25, "bonded": "Al to 4 Al and 1 Ti; C to 1 Al; I to 1 Al (×2)"}, "top": {"eV_against_the_top_on_the_structures_mesh": 0.0, "parting_Al1–C2_Å": 2.44, "bonded": "Al to 4 Al and 1 Ti; C to 1 Al; I to 1 Al (×2)"}, "after": {"eV_against_the_top_on_the_structures_mesh": -0.27, "parting_Al1–C2_Å": 3.37, "bonded": "Al to 4 Al and 1 Ti; C to 1 Al (×3); I to 1 Al (×2)"}}, "at_the_top": {"bonds_to_the_slab_Å": {"Al1–Ti(s)": [2.64], "Al1–Al(s)": [2.81, 2.9, 2.96, 3.05], "C8–Al(s)": [2.35], "I12–Al(s)": [2.86], "I13–Al(s)": [3.0]}, "own_bonds_Å": {"Al1–C2": 2.44, "C2–C4": 1.45, "C4–C6": 1.39, "C6–C8": 1.44, "C2–C10": 1.42, "C8–C10": 1.42, "Al1–I12": 2.8, "Al1–I13": 2.73}, "bader_charge_e": -1.29, "bader_charges_e": {"Al1": 0.84, "C2": -0.34, "C4": -0.17, "C6": -0.06, "C8": -0.33, "C10": -0.06, "I12": -0.7, "I13": -0.69}, "work_function_eV": {"clean": 4.3, "with_it": 4.43}, "d_band_centre_of_the_bonded_atoms_when_clean_eV": 1.23, "largest_move_of_a_slab_atom_Å": 0.13, "wavenumbers_cm-1": "29i 23 35 42 63 69 78 84 98 129 132 156 200 246 269 562 577 702 722 753 809 819 855 864 965 990 1028 1048 1099 1217 1323 1342 1393 1424 3030 3092 3117 3128 3134", "structure_Å": "Al1 0.00 0.00 1.37; C2 1.59 -1.26 2.73; H3 0.93 -0.64 3.35; C4 1.43 -2.70 2.62; H5 0.49 -3.24 2.74; C6 2.70 -3.26 2.49; H7 2.91 -4.32 2.37; C8 3.67 -2.20 2.46; H9 4.74 -2.33 2.59; C10 2.98 -0.98 2.64; H11 3.43 0.01 2.75; I12 0.60 2.29 2.86; I13 -2.01 -1.12 2.85; Ti(s) -0.20 0.06 -1.26; Al(s) 1.21 2.28 0.06; Al(s) -1.61 -2.11 0.04; Al(s) -1.58 2.19 -0.05; Al(s) 1.16 -2.16 0.01; Al(s) 3.87 -2.05 0.12"}}, "notes": ["No barrier was sought between the gas and its adsorbed state."], "run_times": ["a search for a fragment's poses with the learned potential PET-MAD (97 atoms): 1,037 s on 16 vCPUs (AMD EPYC).", "a search for a step's saddles with the learned potential PET-MAD (97 atoms): 2,418 s on 16 vCPUs (Intel Xeon).", "rev-vdW-DF2 search for a saddle and its ends in our DFT code, with the learned potential PET-MAD choosing the steps, 2 runs (97 atoms): 425 to 1,636 s each on 16 vCPUs (Intel Xeon).", "rev-vdW-DF2 relaxation of a slab in our DFT code (84 atoms): 22 s on 16 vCPUs (AMD EPYC).", "rev-vdW-DF2 single point on a slab in our DFT code, with a search for lower electronic states, 3 runs (84 to 97 atoms): 16 to 228 s each on 16 vCPUs (AMD EPYC).", "r²SCAN+rVV10 single point on a slab in our DFT code, with a search for lower electronic states, 2 runs (84 to 97 atoms): 87 to 193 s each on 16 vCPUs (AMD EPYC, Intel Xeon).", "optB88-vdW single point on a slab in our DFT code, with a search for lower electronic states, 2 runs (84 to 97 atoms): 23 to 55 s each on 16 vCPUs (AMD EPYC).", "RPBE single point on a slab in our DFT code, with a search for lower electronic states, 2 runs (84 to 97 atoms): 21 to 56 s each on 16 vCPUs (AMD EPYC, Intel Xeon).", "searches for saddles and their ends with a learned potential, and not DFT (97 atoms): 22 s on one shared H100.", "rev-vdW-DF2 force constants of an adsorbate by finite differences in our DFT code, 3 runs (97 atoms): 286 to 392 s each on 16 vCPUs (AMD EPYC)."]}